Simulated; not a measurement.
{"formula": "SrLaMnTaO6", "space_group": "Pc", "property": "relaxed structure and formation energy", "method": {"name": "r²SCAN+U (U = 1.7 eV on Mn)", "program": "dft", "known_error": "On oxides and halides with a U in our tests, it missed measured formation enthalpies by 0.03 eV per atom and volumes by 1% on average. Its competing phases and elements may have used any of our builds. Put on one zero, their energies agreed within 0.13 meV per atom in nine of ten, but about one magnetic run in fifty ended in another state."}, "notes": ["A learned potential took the relaxation's first steps, and DFT finished it. No distortion of lower symmetry was looked for, except any that an order of spins or orbitals brings, so the crystal may be unstable against one.", "The values with spin–orbit coupling rest on a further run, with no atom moved and the spins started along c. All the others leave it out.", "The hull is built from a list of measured and predicted phases of these elements, in the same method. Most of those were relaxed by a learned potential and then loosely by DFT, which in a few left the potential's cell as it was.", "The energies of the metals with a U, and of O₂, F₂ and Cl₂, each have a shift that is fitted to measured formation enthalpies.", "A label such as O1 counts that element's sites, in the structure's order.", "Our list of phases has no other structure of this formula, so none was compared.", "The relaxed crystal is itself among the listed phases, one from the Materials Project.", "Its gap is called direct or indirect in the zone of the magnetic cell, which is twice as large as the crystal's primitive cell and folds its bands.", "In our tests on oxides of divalent Mn or Ni, the gap in r²SCAN with a U was mostly too narrow, by up to 1.8 eV.", "r²SCAN+U can choose the wrong magnetic order, or give one to a crystal that really has none."], "structure": {"cell": {"a": 5.681, "b": 5.791, "c": 9.863, "beta": 125.13}, "sites": [["Sr", "2a", 0, 0.2137, 0], ["La", "2a", 0.4795, 0.2973, 0.4973], ["Mn", "2a", 0.2414, 0.2455, 0.7498], ["Ta", "2a", 0.7424, 0.2467, 0.2502], ["O", "2a", 0.0751, 0.0564, 0.2978], ["O", "2a", 0.4303, 0.4508, 0.2131], ["O", "2a", 0.5089, 0.038, 0.7021], ["O", "2a", 0.5799, 0.2793, 0.0124], ["O", "2a", 0.8865, 0.2251, 0.4894], ["O", "2a", 0.9933, 0.48, 0.7975]], "relaxed_in": "r²SCAN+U (U = 1.7 eV on Mn)", "before_relaxation": {"source": "a calculated one from the Materials Project", "space_group": "Pc", "cell": {"a": 5.71, "b": 5.866, "c": 9.924, "beta": 125.02}, "sites": [["Sr", "2a", 0, 0.2115, 0], ["La", "2a", 0.4784, 0.3042, 0.4968], ["Mn", "2a", 0.2417, 0.2434, 0.7502], ["Ta", "2a", 0.743, 0.2455, 0.2509], ["O", "2a", 0.0817, 0.0621, 0.2997], ["O", "2a", 0.4283, 0.4466, 0.2141], ["O", "2a", 0.5146, 0.0423, 0.701], ["O", "2a", 0.5806, 0.2816, 0.0129], ["O", "2a", 0.8828, 0.2214, 0.4897], ["O", "2a", 0.9915, 0.4792, 0.7988]]}}, "values": {"formation_energy_eV_per_atom": -3.27, "energy_above_hull_meV_per_atom": 0, "band_gap_eV": 3.04, "gap_is_direct": false, "least_direct_gap_eV": 3.06, "density_g_per_cm3": 6.99, "volume_Å3_per_atom": 13.27, "magnetic_order": "antiferromagnetic", "kind_of_order_is_decided_in_this_method": true, "net_moment_μB_per_formula_unit": 0.0, "formation_energy_with_spin_orbit_eV_per_atom": -3.269, "band_gap_with_spin_orbit_eV": 3.02, "dimensions_of_bonding": 3, "is_polar": true, "nearest_neighbours_Å": {"Ta–O": 1.97, "Mn–O": 2.17, "La–O": 2.39, "Sr–O": 2.49}, "neighbours": {"Sr": "8 O at 2.49 to 2.86 Å [2 more O at 3.25 to 3.30 Å]", "La": "8 O at 2.39 to 2.91 Å [2 more O at 3.35 to 3.38 Å]", "Mn": "6 O (3 at 2.17, 2 at 2.19 and 1 at 2.20 Å) [MnO₆ octahedron, angles 86 to 93°]", "Ta": "6 O at 1.97 to 2.01 Å [TaO₆ octahedron, angles 86 to 94°]", "O1 and O3": "1 Ta at 1.99 to 2.00 Å, 1 Mn at 2.17 to 2.19 Å, 1 La at 2.43 to 2.44 Å and 2 Sr at 2.75 to 2.86 Å", "O2 and O6": "1 Ta at 1.98 to 2.00 Å, 1 Mn at 2.19 to 2.20 Å (Ta–O–Mn 154 to 157°), 1 Sr at 2.51 to 2.52 Å and 2 La at 2.63 to 2.91 Å", "O4 and O5": "1 Ta at 1.97 to 2.01 Å, 1 Mn at 2.17 Å, 1 Sr at 2.49 to 2.61 Å and 1 La at 2.39 to 2.50 Å"}, "shortest_distances_of_other_pairs_Å": {"La–Mn": 3.32, "Sr–Mn": 3.34, "La–Ta": 3.34, "Sr–Ta": 3.34, "Sr–La": 3.94}, "lowest_mixture_of_other_formulas": [{"formula": "Sr3MnTa2O9", "space_group": "P-3m1", "share_of_atoms": 0.5, "formation_energy_eV_per_atom": -3.227, "structure_is_by_analogy": true}, {"formula": "La3TaO7", "space_group": "Cmcm", "share_of_atoms": 0.367, "formation_energy_eV_per_atom": -3.741, "structure_is_from": "the Materials Project"}, {"formula": "MnO", "space_group": "Fm-3m", "share_of_atoms": 0.133, "formation_energy_eV_per_atom": -1.97, "structure_is_from": "the Materials Project"}], "energy_above_that_mixture_meV_per_atom": -23}, "notes_on_the_results": {"notes": ["Through its 8 O, Sr shares faces with 1 Mn and 1 Ta, edges with 4 La, 2 Mn and 2 Ta, and corners with 4 Sr, 2 La, 1 Mn and 1 Ta. Through its 8 O, La shares faces with 1 Mn and 1 Ta, edges with 4 Sr, 2 Mn and 2 Ta, and corners with 2 Sr, 4 La, 1 Mn and 1 Ta. Through its 6 O, Mn shares faces with 1 Sr and 1 La, edges with 2 Sr and 2 La, and corners with 1 Sr, 1 La and 6 Ta. Through its 6 O, Ta shares faces with 1 Sr and 1 La, edges with 2 Sr and 2 La, and corners with 1 Sr, 1 La and 6 Mn.", "The formation energy is relative to fcc Sr (ferromagnetic in r²SCAN, unlike the real metal; the moments lower that metal by about 8 meV per Sr atom), double hcp La, Mn's fitted energy, bcc Ta and O₂'s fitted energy.", "Occupations of the d shells' natural orbitals, out of 1 for each spin, with U = 1.7 eV on Mn: Mn, majority 1.00, 0.99 × 4 and minority 0.09 × 2, 0.03 × 3."]}, "run_times": {"relaxation_and_ground_state": ["The learned potential PET-OMat, first guess at the structure, which DFT may not use (20 atoms): 8 s on 4 vCPUs (Intel Xeon).", "r²SCAN+U single point, 4 runs (20 atoms, spin-polarised): from 20 s (32 k-points, light settings) to 29 s (36 k-points) on 4 vCPUs (AMD EPYC), summing to 98 s.", "r²SCAN+U single point, 15 runs (spin-polarised): from 10 s (20 atoms, 36 k-points, light settings) to 2.2 min (40 atoms, 96 k-points) on 16 vCPUs (AMD EPYC), summing to 8.8 min.", "r²SCAN+U relaxation (20 atoms, 36 k-points, spin-polarised, 6 steps): 36 s on 16 vCPUs (AMD EPYC).", "r²SCAN+U single point with band energies, 3 runs (40 atoms, spin-polarised): from 33 s (12 k-points, bands at 12 k-points) to 4.8 min (96 k-points, bands at 106 k-points) on 16 vCPUs (AMD EPYC), summing to 8.9 min.", "r²SCAN+U+SOC single point with band energies (40 atoms, 12 k-points, bands at 12 k-points): 7.8 min on 16 vCPUs (AMD EPYC).", "Together these used 7.1 vCPU-hours."]}}